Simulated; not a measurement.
{"formula": "FrScPuSe5", "space_group": "Cmcm", "property": "altermagnetism and spin splitting", "method": {"name": "r²SCAN+rVV10", "program": "dft", "known_error": "Its classing of a given order agreed with a second analysis for all 137 antiferromagnets in our tests, so it is as sure as the calculated order and structure."}, "notes": ["The values leave out spin–orbit coupling.", "The remaining notes are on the crystal's structure and ground state.", "Nearly all the compounds of Fr from which the hull is built are copies of like elements' compounds, so a missing competing phase is likelier than usual.", "A partly filled 5f shell has several states in r²SCAN, and a calculation can end in one that is up to 0.1 eV per atom above the lowest, with another gap and another ranking of the magnetic orders.", "The moments on plutonium are the spins alone, without the orbital moment, which opposes the spin and is usually as large or larger. The real moments on plutonium, and their order, may be quite different, or they may vanish. With five 5f electrons plutonium's real moment is about 1 μB at most, and with six it is zero, so a larger spin here doesn't mean a larger real moment.", "r²SCAN puts the filled 5f levels of plutonium too high and the empty ones too low, so the real gap may be much wider than r²SCAN's.", "r²SCAN+rVV10 can choose the wrong magnetic order, or give one to a crystal that really has none."], "caution": "The crystal's structure or ground state is in some doubt; see the notes after the results.", "structure": {"cell": {"a": 4.032, "b": 21.655, "c": 10.678}, "sites": [["Fr", "4c", 0, 0.1642, 0.25], ["Sc", "4a", 0, 0, 0], ["Pu", "4c", 0, 0.3874, 0.25], ["Se", "4c", 0, 0.9833, 0.25], ["Se", "8f", 0, 0.1951, 0.6399], ["Se", "8f", 0, 0.416, 0.515]], "relaxed_in": "r²SCAN+rVV10", "starting_structure": "a guess, made by putting other elements into another crystal's structure, with its cell estimated from like compounds, by learned potentials and a fit to DFT's volumes"}, "values": {"is_altermagnet": false, "largest_spin_moment_within_a_sphere_μB": 4.19}, "ground_state": {"method": "r²SCAN+rVV10", "program": "dft", "energy_above_hull_meV_per_atom": 0, "magnetic_order": "antiferromagnetic"}, "notes_on_the_results": {"notes": ["In the calculated order, spins are opposed in all of the Pu–Pu pairs at 4.03 Å. The real crystal's pattern can be another.", "It isn't an altermagnet, since a translation takes one spin's atoms to the other's, which makes the two spins' bands the same at every k-point. None of the orders that were searched is one.", "The remaining notes are on the crystal's structure and ground state.", "In its magnetic order, a distortion strains the crystal by up to 0.8% and shifts atoms by up to 0.07 Å, which is averaged out in the structure that is given.", "The ground state's band edges weren't searched for again with spin–orbit coupling, so its gap with that may be too wide."]}}